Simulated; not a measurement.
{"formula": "LaYF6", "space_group": "P4_2/m", "property": "refractive index and optical absorption", "method": {"name": "r²SCAN by independent particles, moved to HSE06's gap, without excitons, local fields, phonons or spin–orbit coupling", "program": "dft", "known_error": "In our tests on 54 crystals with direct gaps over 1.2 eV, it missed the refractive index measured below the gap by 3% on average, while Abbe numbers were about a quarter too high, and absorption near the edge was often only half the measured."}, "notes": ["r²SCAN misplaces the f levels of La, so the transitions from or to them are unreliable.", "The onsets rest on HSE06's gap, which is too narrow in such halides, and leave out excitons, which lower a real edge and so take back part of that error. In our tests on five, that gap lay from 1.5 eV under the measured edge of absorption to 0.3 above it.", "The remaining notes are on the crystal's structure and ground state.", "The gap of a halide in r²SCAN is typically 25 to 35% too narrow, by our tests."], "values": {"refractive_index_at_long_wavelengths": 1.52, "electronic_permittivity": 2.31, "refractive_index_at_589_nm": 1.53, "birefringence_at_long_wavelengths": 0.0, "birefringence_at_589_nm": 0.0, "abbe_number": 100, "onset_of_direct_absorption_at_1_per_μm_eV": 9.45, "onset_above_band_gap_eV": 0.1, "onset_of_direct_absorption_at_10_per_μm_eV": 9.69, "direct_absorption_at_589_nm_per_μm": 0, "efficiency_of_an_ideal_solar_cell_0.5_μm_thick_by_direct_absorption_percent": 0.0}, "structure": {"cell": {"a": 5.408, "c": 7.967}, "sites": [["La", "2a", 0, 0, 0], ["Y", "2f", 0.5, 0.5, 0.25], ["F", "4j", 0.3035, 0.3569, 0], ["F", "8k", 0.1773, 0.2735, 0.3122]], "relaxed_in": "r²SCAN", "starting_structure": "a calculated one from the Alexandria database"}, "ground_state": {"method": "r²SCAN", "program": "dft", "energy_above_hull_meV_per_atom": 92, "magnetic_order": "none"}, "notes_on_the_results": {"notes": ["Every transition is moved up by 2.27 eV, which makes the least direct gap 9.35 eV, as in HSE06. That is also its band gap.", "The transition across r²SCAN's least direct gap, at Γ, is forbidden or nearly so: its Kane energy 2|p|²/m is under 0.01 eV. The first transition at that point whose mean Kane energy is 1 eV or more lies 1.24 eV higher.", "The polarisations' onsets lie close together: their spread, from where one reaches 1 per μm to where all do, is 0.07 eV.", "Up to 16 eV, the mean ε₂, smoothed by 0.1 eV, has a peak of 3.8 at 12.5 eV."]}, "run_times": {"this_property": ["HSE06 single point (16 atoms, 32 k-points): 12 s on 16 vCPUs (AMD EPYC).", "r²SCAN single point with independent-particle optics (16 atoms, 72 k-points, 155 bands, k·p interpolation between the k-points): 70 s on 4 vCPUs (AMD EPYC).", "r²SCAN single point with independent-particle optics (16 atoms, 72 k-points, 1 k-point for the optics, 71 empty bands): 19 s on 4 vCPUs (AMD EPYC).", "Together these used 9.1 vCPU-minutes."]}}